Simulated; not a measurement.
{"formula": "K3NdDy2Se6", "space_group": "C2/m", "property": "refractive index and optical absorption", "method": {"name": "r²SCAN+rVV10 by independent particles, moved to HSE06's gap, without excitons, local fields, phonons or spin–orbit coupling", "program": "our DFT code", "known_error": "We have no test with 4f electrons held in the core, and in our tests on 54 other crystals with direct gaps over 1.2 eV, it missed the refractive index measured below the gap by 3% on average."}, "notes": ["The 4f electrons of Nd and Dy are held in the core, so every transition from or to them is missing, and the real crystal can absorb light below these onsets.", "The onsets share the error of HSE06's gap. In our tests on six semiconductors with 4f electrons in the core, HSE06's gap was narrower than the measured one, mostly an edge of absorption, by 0.35 eV on average and by up to 0.6.", "Coordinates of k are in the reciprocal axes of the conventional cell.", "The remaining notes are on the crystal's structure and ground state.", "Nd and Dy are calculated as trivalent, with their 4f electrons held in the core, so those moments and levels are left out. Their PAW files are pslibrary's, regenerated with an added f projector that was set by agreement with VASP.", "The gap in r²SCAN+rVV10 is usually too narrow, but the 4f levels that are left out, above all Pr's and Tb's, can really lie inside a wide gap, and make the real one narrower still."], "structure": {"cell": {"a": 7.3, "b": 12.648, "c": 7.942, "beta": 107.86}, "sites": [["K", "2a", 0, 0, 0], ["K", "4g", 0, 0.3352, 0], ["Nd", "2d", 0, 0.5, 0.5], ["Dy", "4h", 0, 0.1669, 0.5], ["Se", "4i", 0.228, 0, 0.7093], ["Se", "8j", 0.2409, 0.3292, 0.7099]], "relaxed_in": "r²SCAN+rVV10", "starting_structure": "a calculated one from the Alexandria database"}, "values": {"refractive_index_at_long_wavelengths": 2.29, "electronic_permittivity": 5.22, "refractive_index_at_589_nm": 2.43, "refractive_index_at_589_nm_by_polarisation": {"perpendicular to the ab plane": 2.31, "along b": 2.49, "along a": 2.49}, "birefringence_at_long_wavelengths": 0.132, "birefringence_at_589_nm": 0.182, "abbe_number": 11, "onset_of_direct_absorption_at_1_per_μm_eV": 3.39, "onset_above_band_gap_eV": 0.72, "onset_of_direct_absorption_at_10_per_μm_eV": 3.52, "direct_absorption_at_589_nm_per_μm": 0, "efficiency_of_an_ideal_solar_cell_0.5_μm_thick_by_direct_absorption_percent": 1.4}, "ground_state": {"method": "r²SCAN+rVV10", "program": "our DFT code", "energy_above_hull_meV_per_atom": 3, "magnetic_order_without_4f_moments": "none"}, "notes_on_the_results": {"notes": ["Every transition is moved up by 0.51 eV, which makes the least direct gap 3.17 eV, as in HSE06. The band gap in HSE06 is 2.67 eV, and without phonons nothing is absorbed between the two.", "The transition across r²SCAN+rVV10's least direct gap, at a point near k = (0, 0.85, 0), is forbidden or nearly so: its Kane energy 2|p|²/m is under 0.01 eV. The first transition at that point whose mean Kane energy is 1 eV or more lies 0.42 eV higher.", "Some polarisation reaches 1 per μm at 3.39 eV, and at 3.49 eV all of them do, a spread of 0.10 eV. The first polarisation lies along a and the last perpendicular to the ab plane, 86° apart.", "Up to 10 eV, the mean ε₂, smoothed by 0.1 eV, has peaks of 9.2 at 4.0 eV, 8.0 at 6.5 eV and 8.1 at 7.5 eV.", "Sunlight (AM1.5G) offers 4.3 mA/cm² above the band gap of 2.67 eV, of which a film 500 nm thick on a mirror, with no reflection at its front, absorbs 0.7 by direct transitions. With only the radiative loss of a perfect absorber with that gap, a film's efficiency would be 1.4%. With so indirect a gap a real film also absorbs with a phonon's help, as silicon does, and could be far more efficient."]}, "run_times": {"this_property": ["Our DFT code, HSE06 single point with band energies (12 atoms, 30 k-points, bands at 6 k-points): 3.9 min on 16 vCPUs (Intel Xeon).", "Our DFT code, r²SCAN+rVV10 single point with independent-particle optics (12 atoms, 60 k-points, 30-point k-mesh for the optics, 155 bands, k·p interpolation between the k-points): 3.5 min on 4 vCPUs (Intel Xeon).", "Our DFT code, r²SCAN+rVV10 single point with independent-particle optics (12 atoms, 60 k-points, 1 k-point for the optics, 42 empty bands): 52 s on 4 vCPUs (Intel Xeon).", "Together these used 80 vCPU-minutes."]}}